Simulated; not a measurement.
{"formula": "AcAu2In2", "space_group": "I4/mmm", "property": "optical response and colour of a metal", "method": {"name": "r²SCAN", "program": "dft", "known_error": "In our tests on 21 metals, its reflectance near 633 nm missed the measured one by 4 percentage points in the median, but by 19 to 28 in copper, TiN and AuAl₂, and in an earlier test by 38 in VN."}, "notes": ["The spectrum is that of independent particles, without local fields or spin–orbit coupling. The free electrons' damping isn't calculated, but taken as 0.1 eV. The transitions between bands are smeared by 0.1 eV, and their lifetimes, which would smooth peaks and dips, are left out.", "A reflectance is a flat surface's at normal incidence, and the colour is that of its mirror reflection in daylight. They and ε are means over polarisations. The film is free-standing and has that mean ε, and the sunlight is AM1.5G. The sphere is far smaller than the wavelength, and a value for a range is a mean over photon energy. The dip is the lowest clear local minimum from 390 to 750 nm, and its place is only rough.", "r²SCAN puts the filled d bands of Au too high, so any transitions from them begin too low, in a true metal by some tenths of an eV.", "The lowest plasmon is taken as the first energy at which ε₁ rises through zero with an ε₂ under 2, or under 5 if that zero is sharp. The strongest peak of energy loss can lie far higher. Over 8 eV ε₁ often grazes zero, so the plasmon can be many eV wide, and another zero could have counted. Its energy hasn't been tested against measurement."], "structure": {"cell": {"a": 4.465, "c": 12.537}, "sites": [["Ac", "2a", 0, 0, 0], ["Au", "4e", 0, 0, 0.3901], ["In", "4d", 0, 0.5, 0.25]], "relaxed_in": "r²SCAN", "starting_structure": "a calculated one from the Alexandria database"}, "values": {"unscreened_plasma_energy_of_free_electrons_eV": 5.38, "least_unscreened_plasma_energy_over_polarisations_eV": 4.51, "polarisation_of_plasmon_and_onset": "across c", "lowest_plasmon_eV": 12.0, "interband_onset_eV": null, "reflectance_percent": {"450 nm": 56, "550 nm": 53, "633 nm": 60, "650 nm": 59}, "permittivity_at_633_nm": {"ε1": -5.9, "ε2": 17}, "dip_in_reflectance": {"wavelength_nm": 510, "reflectance_percent": 49}, "interband_ε2": {"0.5 eV": 60, "0.75 eV": 34, "1 eV": 27, "1.25 eV": 16, "1.5 eV": 17, "2 eV": 16, "3 eV": 13, "5 eV": 5.1}, "plasmonic_quality_−ε1/ε2_at_633_nm": 0.34, "colour_CIELAB": {"L*": 78, "a*": 7, "b*": -1, "C*": 7}, "sunlight_absorbed_by_an_opaque_piece_percent": 38, "daylight_through_a_10_nm_film_percent": 30, "width_of_hyperbolic_range_eV": 0.0, "absorption_of_a_small_sphere_in_water_um2_per_um3": {"400 to 700 nm": 17, "700 to 1350 nm": 6.7}, "mean_interband_ε2_from_800_to_2500_nm": 28}, "ground_state": {"method": "r²SCAN", "program": "dft", "energy_above_hull_meV_per_atom": 0, "magnetic_order": "none"}, "notes_on_the_results": {"notes": ["The free electrons' plasma energy is 5.38 eV (5.8 across c and 4.5 along c). The plasmon is given for light polarised across c, where the crystal conducts best. With the transitions between bands, the lowest plasmon lies at 12.00 eV, where that polarisation's ε₁ rises through zero and ε₂, with the free electrons' part, is 0.89.", "Up to 8 eV, the mean ε₂ of the transitions between bands has a local peak of 17 at 2.6 eV. For light polarised across c, the ε₂ of the transitions between bands is already over 1 at 0.3 eV, the lowest energy that is looked at, so no onset is given. A clear window, in which it stays under 1 just above the plasmon, is looked for only where the plasmon lies under 5 eV.", "At 633 nm, by axis, ε is −11 + 18i across c and 5.1 + 16i along c. Depending on the polarisation, it reflects 67% across c and 45% along c, a contrast of 21 points by the unrounded values.", "Between 0.5 and 5 eV, a small sphere of it in water absorbs with its most prominent peak at 1.56 eV, where its cross-section for each volume is 11 μm² per μm³ and ε is −1.8 + 9.5i for the polarisation that absorbs most. By 5 eV that cross-section has risen further, to 93. The sphere's plasmon needs ε₁ near −3.5 and a small ε₂.", "From 1.61 eV to 3.06 eV, ε₁ is negative for one polarisation and positive for another. But to count as hyperbolic it has to be larger in size than ε₂ in both, and no such range is 0.05 eV wide. Within that stretch it comes nearest at 1.84 eV, where ε is −10 + 24i across c and 5.3 + 14i along c."]}, "run_times": {"this_property": ["r²SCAN single point with independent-particle optics (5 atoms, 512 k-points, 48 empty bands, k·p interpolation between the k-points): 34 min on 4 vCPUs (Intel Xeon)."]}}